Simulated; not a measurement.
{"material": "amorphous Nd₀.₇Y₀.₃O₁.₅ on 4H-SiC", "family": "amorphous insulators on GaN and silicon carbide", "design": {"channel": "4H-SiC", "host": "Nd", "guest": "Y", "share": 0.3, "nitrogen": 0}, "what": "one periodic stack of amorphous Nd₀.₇Y₀.₃O₁.₅ and 4H-SiC(0001), with two interfaces", "formula": "Nd25Y11C120H24O66Si120", "method": "Quenched from the melt with the learned potential PET-MAD, and partly relaxed in r²SCAN (our DFT code) with the channel's inner planes held. The barriers use this stack's line-up, HSE06 edges for the channel, and dielectric-dependent PBE0 edges for the vibrating glass. The channel is two mirrored halves, whose backs are capped with hydrogen and face each other across a gap.", "check_against_measurements": {"summary": "Barriers for holes were compared with 18 photoemission values from three groups, mostly of simple oxides on GaN. A change of insulator within one group's values was 0.63 eV off, against 1.03 eV for predicting no change, but among the metal oxides alone it was hardly better than predicting no change. Barriers for electrons failed the same check (1.6 eV off, no better than no change), and oxynitrides, the interface's own dipole and the other properties are unchecked.", "properties": {"barrier for holes": {"bar": "missed, with an error in a change of 0.63 eV, where 0.5 was allowed and predicting no change gives 1.03", "least_change_taken_as_resolved": "0.65 eV"}}, "failed": {"barrier for electrons": "an error in a change of 1.63 eV, against a bar of 0.50 and 1.60 for predicting no change"}}, "known_limit": "Against 12 measured cases on GaN and SiC, ten of this method's conduction edges were within about 0.8 eV, as often high as low. MgO's was about 3 eV too low, and that of an oxide of Al and Ti 1.5 eV too high. So a change in the barrier for electrons between insulators was no better than predicting none. Where our DFT code holds a lanthanide's 4f shell in the core, it uses pslibrary's PAW files with an added f projector. That projector was set by agreement with VASP, so a repeat in VASP isn't wholly independent.", "caveats": ["The learned potential treated Nd as La. DFT has Nd with its 4f shell in the core, so the edges leave out any 4f levels.", "By our own rule, a cell is partly crystallised if its cations' strongest Bragg peak is over half a perfect crystal's. Glassy ones have 0.15 to 0.4 of it, and some lie between.", "The hybrid's gaps of these glasses can miss those of real films by about 2 eV either way. Silica's is 9.9 eV against a measured 8.9 (Afanas'ev and Stesmans, 2000), and MgO's barriers on GaN are 2.3 eV for holes and 0.1 for electrons, against a measured 1.2 and 2.8 (Supardan and colleagues, 2019)."], "caution": "Some of these results are doubtful; see the notes after them.", "quench_ps": 13.8, "partly_crystallised": false, "strongest_bragg_peak_of_the_cations": 0.457, "barriers_ev": {"electrons": 0.03, "holes": 1.903}, "r2scan_gap_at_one_k_point_ev": 1.552, "largest_force_left_ev_angstrom": 0.638, "structure_from_learned_potential": {"lattice_angstrom": [[9.228, 5.328, 0.0], [-9.228, 5.328, 0.0], [0.0, 0.0, 46.797]], "sites_fractional": [["Si", 0.0022, 0.5004, 0.5891], ["Si", 0.1642, 0.8359, 0.587], ["Si", 0.0022, 0.0025, 0.5865], ["Si", 0.1699, 0.3333, 0.5876], ["Si", 0.3376, 0.6644, 0.5864], ["Si", 0.3336, 0.166, 0.5805], ["Si", 0.5021, 0.4977, 0.5851], ["Si", 0.669, 0.8361, 0.5871], ["Si", 0.4977, 0.998, 0.5865], ["Si", 0.6637, 0.3286, 0.5863], ["Si", 0.8361, 0.6698, 0.5875], ["Si", 0.8366, 0.1705, 0.5866], ["C", 0.1681, 0.6675, 0.5742], ["C", 0.3325, 0.9977, 0.5718], ["C", 0.1668, 0.1681, 0.5717], ["C", 0.3349, 0.4978, 0.5723], ["C", 0.5015, 0.8333, 0.5727], ["C", 0.5021, 0.3331, 0.5708], ["C", 0.6684, 0.6682, 0.5731], ["C", 0.8348, 0.0021, 0.573], ["C", 0.6664, 0.1645, 0.5726], ["C", 0.8342, 0.4993, 0.5742], ["C", 0.9999, 0.8347, 0.5723], ["C", 0.0039, 0.3363, 0.5734], ["Si", 0.1664, 0.6664, 0.5329], ["Si", 0.333, 0.9992, 0.5315], ["Si", 0.1664, 0.167, 0.5315], ["Si", 0.3332, 0.4995, 0.5321], ["Si", 0.5005, 0.8333, 0.5323], ["Si", 0.5005, 0.3334, 0.531], ["Si", 0.6672, 0.6674, 0.5324], ["Si", 0.8332, 0.0002, 0.5324], ["Si", 0.6668, 0.1662, 0.5322], ["Si", 0.834, 0.5, 0.5329], ["Si", 0.9996, 0.8332, 0.5322], ["Si", 0.0008, 0.3344, 0.5327], ["C", 0.1667, 0.5, 0.5185], ["C", 0.3333, 0.8333, 0.5185], ["C", 0.1667, 1.0, 0.5185], ["C", 0.3333, 0.3333, 0.5185], ["C", 0.5, 0.6667, 0.5185], ["C", 0.5, 0.1667, 0.5185], ["C", 0.6667, 0.5, 0.5185], ["C", 0.8333, 0.8333, 0.5185], ["C", 0.6667, 1.0, 0.5185], ["C", 0.8333, 0.3333, 0.5185], ["C", 0.0, 0.6667, 0.5185], ["C", 0.0, 0.1667, 0.5185], ["Si", 0.1667, 0.5, 0.478], ["Si", 0.3333, 0.8333, 0.478], ["Si", 0.1667, 1.0, 0.478], ["Si", 0.3333, 0.3333, 0.478], ["Si", 0.5, 0.6667, 0.478], ["Si", 0.5, 0.1667, 0.478], ["Si", 0.6667, 0.5, 0.478], ["Si", 0.8333, 0.8333, 0.478], ["Si", 0.6667, 1.0, 0.478], ["Si", 0.8333, 0.3333, 0.478], ["Si", 0.0, 0.6667, 0.478], ["Si", 0.0, 0.1667, 0.478], ["C", 0.1667, 0.6667, 0.4645], ["C", 0.3333, 0.0, 0.4645], ["C", 0.1667, 0.1667, 0.4645], ["C", 0.3333, 0.5, 0.4645], ["C", 0.5, 0.8333, 0.4645], ["C", 0.5, 0.3333, 0.4645], ["C", 0.6667, 0.6667, 0.4645], ["C", 0.8333, 0.0, 0.4645], ["C", 0.6667, 0.1667, 0.4645], ["C", 0.8333, 0.5, 0.4645], ["C", 0.0, 0.8333, 0.4645], ["C", 0.0, 0.3333, 0.4645], ["Si", 0.1667, 0.6667, 0.4242], ["Si", 0.3333, 0.0, 0.4242], ["Si", 0.1667, 0.1667, 0.4242], ["Si", 0.3333, 0.5, 0.4242], ["Si", 0.5, 0.8333, 0.4242], ["Si", 0.5, 0.3333, 0.4242], ["Si", 0.6667, 0.6667, 0.4242], ["Si", 0.8333, 0.0, 0.4242], ["Si", 0.6667, 0.1667, 0.4242], ["Si", 0.8333, 0.5, 0.4242], ["Si", 0.0, 0.8333, 0.4242], ["Si", 0.0, 0.3333, 0.4242], ["C", 1.0, 0.5, 0.4109], ["C", 0.1667, 0.8333, 0.4109], ["C", 0.0, 0.0, 0.4109], ["C", 0.1667, 0.3333, 0.4109], ["C", 0.3333, 0.6667, 0.4109], ["C", 0.3333, 0.1667, 0.4109], ["C", 0.5, 0.5, 0.4109], ["C", 0.6667, 0.8333, 0.4109], ["C", 0.5, 1.0, 0.4109], ["C", 0.6667, 0.3333, 0.4109], ["C", 0.8333, 0.6667, 0.4109], ["C", 0.8333, 0.1667, 0.4109], ["Si", 1.0, 0.5, 0.3704], ["Si", 0.1667, 0.8333, 0.3704], ["Si", 0.0, 0.0, 0.3704], ["Si", 0.1667, 0.3333, 0.3704], ["Si", 0.3333, 0.6667, 0.3704], ["Si", 0.3333, 0.1667, 0.3704], ["Si", 0.5, 0.5, 0.3704], ["Si", 0.6667, 0.8333, 0.3704], ["Si", 0.5, 1.0, 0.3704], ["Si", 0.6667, 0.3333, 0.3704], ["Si", 0.8333, 0.6667, 0.3704], ["Si", 0.8333, 0.1667, 0.3704], ["C", 0.1667, 0.6667, 0.3569], ["C", 0.3333, 0.0, 0.3569], ["C", 0.1667, 0.1667, 0.3569], ["C", 0.3333, 0.5, 0.3569], ["C", 0.5, 0.8333, 0.3569], ["C", 0.5, 0.3333, 0.3569], ["C", 0.6667, 0.6667, 0.3569], ["C", 0.8333, 0.0, 0.3569], ["C", 0.6667, 0.1667, 0.3569], ["C", 0.8333, 0.5, 0.3569], ["C", 0.0, 0.8333, 0.3569], ["C", 0.0, 0.3333, 0.3569], ["H", 0.1667, 0.6667, 0.334], ["H", 0.3333, 0.0, 0.334], ["H", 0.1667, 0.1667, 0.334], ["H", 0.3333, 0.5, 0.334], ["H", 0.5, 0.8333, 0.334], ["H", 0.5, 0.3333, 0.334], ["H", 0.6667, 0.6667, 0.334], ["H", 0.8333, 0.0, 0.334], ["H", 0.6667, 0.1667, 0.334], ["H", 0.8333, 0.5, 0.334], ["H", 0.0, 0.8333, 0.334], ["H", 0.0, 0.3333, 0.334], ["Si", 1.0, 0.5033, 0.9979], ["Si", 0.166, 0.8314, 0.9986], ["Si", 0.0032, 0.9995, 0.9985], ["Si", 0.1692, 0.3353, 0.9974], ["Si", 0.3345, 0.6678, 0.9996], ["Si", 0.3366, 0.1683, 0.9975], ["Si", 0.4998, 0.5003, 0.0003], ["Si", 0.668, 0.8362, 0.0059], ["Si", 0.4996, 0.0022, 0.9977], ["Si", 0.6713, 0.3399, 1.0], ["Si", 0.832, 0.6725, 0.0004], ["Si", 0.8343, 0.1676, 0.9971], ["C", 0.1676, 0.6665, 0.0129], ["C", 0.3337, 0.0006, 0.0121], ["C", 0.1692, 0.1688, 0.0119], ["C", 0.3328, 0.5003, 0.013], ["C", 0.4993, 0.8366, 0.0134], ["C", 0.5011, 0.3344, 0.013], ["C", 0.6642, 0.6668, 0.015], ["C", 0.8373, 0.0039, 0.0129], ["C", 0.6682, 0.1678, 0.012], ["C", 0.8362, 0.5058, 0.0134], ["C", 0.0017, 0.835, 0.0133], ["C", 0.0005, 0.3342, 0.0113], ["Si", 0.1664, 0.6663, 0.0533], ["Si", 0.3334, 0.0004, 0.0529], ["Si", 0.1675, 0.1672, 0.0528], ["Si", 0.3324, 0.4993, 0.0535], ["Si", 0.4994, 0.8341, 0.0541], ["Si", 0.4997, 0.333, 0.0534], ["Si", 0.6661, 0.6662, 0.0548], ["Si", 0.8345, 0.0014, 0.0539], ["Si", 0.667, 0.1668, 0.0529], ["Si", 0.8344, 0.5012, 0.0535], ["Si", 0.001, 0.8338, 0.0535], ["Si", 0.0001, 0.3335, 0.0526], ["C", 0.1667, 0.5, 0.0671], ["C", 0.3333, 0.8333, 0.0671], ["C", 0.1667, 1.0, 0.0671], ["C", 0.3333, 0.3333, 0.0671], ["C", 0.5, 0.6667, 0.0671], ["C", 0.5, 0.1667, 0.0671], ["C", 0.6667, 0.5, 0.0671], ["C", 0.8333, 0.8333, 0.0671], ["C", 0.6667, 1.0, 0.0671], ["C", 0.8333, 0.3333, 0.0671], ["C", 0.0, 0.6667, 0.0671], ["C", 0.0, 0.1667, 0.0671], ["Si", 0.1667, 0.5, 0.1076], ["Si", 0.3333, 0.8333, 0.1076], ["Si", 0.1667, 1.0, 0.1076], ["Si", 0.3333, 0.3333, 0.1076], ["Si", 0.5, 0.6667, 0.1076], ["Si", 0.5, 0.1667, 0.1076], ["Si", 0.6667, 0.5, 0.1076], ["Si", 0.8333, 0.8333, 0.1076], ["Si", 0.6667, 1.0, 0.1076], ["Si", 0.8333, 0.3333, 0.1076], ["Si", 0.0, 0.6667, 0.1076], ["Si", 0.0, 0.1667, 0.1076], ["C", 0.1667, 0.6667, 0.1211], ["C", 0.3333, 0.0, 0.1211], ["C", 0.1667, 0.1667, 0.1211], ["C", 0.3333, 0.5, 0.1211], ["C", 0.5, 0.8333, 0.1211], ["C", 0.5, 0.3333, 0.1211], ["C", 0.6667, 0.6667, 0.1211], ["C", 0.8333, 0.0, 0.1211], ["C", 0.6667, 0.1667, 0.1211], ["C", 0.8333, 0.5, 0.1211], ["C", 0.0, 0.8333, 0.1211], ["C", 0.0, 0.3333, 0.1211], ["Si", 0.1667, 0.6667, 0.1614], ["Si", 0.3333, 0.0, 0.1614], ["Si", 0.1667, 0.1667, 0.1614], ["Si", 0.3333, 0.5, 0.1614], ["Si", 0.5, 0.8333, 0.1614], ["Si", 0.5, 0.3333, 0.1614], ["Si", 0.6667, 0.6667, 0.1614], ["Si", 0.8333, 0.0, 0.1614], ["Si", 0.6667, 0.1667, 0.1614], ["Si", 0.8333, 0.5, 0.1614], ["Si", 0.0, 0.8333, 0.1614], ["Si", 0.0, 0.3333, 0.1614], ["C", 1.0, 0.5, 0.1747], ["C", 0.1667, 0.8333, 0.1747], ["C", 0.0, 0.0, 0.1747], ["C", 0.1667, 0.3333, 0.1747], ["C", 0.3333, 0.6667, 0.1747], ["C", 0.3333, 0.1667, 0.1747], ["C", 0.5, 0.5, 0.1747], ["C", 0.6667, 0.8333, 0.1747], ["C", 0.5, 1.0, 0.1747], ["C", 0.6667, 0.3333, 0.1747], ["C", 0.8333, 0.6667, 0.1747], ["C", 0.8333, 0.1667, 0.1747], ["Si", 1.0, 0.5, 0.2152], ["Si", 0.1667, 0.8333, 0.2152], ["Si", 0.0, 0.0, 0.2152], ["Si", 0.1667, 0.3333, 0.2152], ["Si", 0.3333, 0.6667, 0.2152], ["Si", 0.3333, 0.1667, 0.2152], ["Si", 0.5, 0.5, 0.2152], ["Si", 0.6667, 0.8333, 0.2152], ["Si", 0.5, 1.0, 0.2152], ["Si", 0.6667, 0.3333, 0.2152], ["Si", 0.8333, 0.6667, 0.2152], ["Si", 0.8333, 0.1667, 0.2152], ["C", 0.1667, 0.6667, 0.2287], ["C", 0.3333, 0.0, 0.2287], ["C", 0.1667, 0.1667, 0.2287], ["C", 0.3333, 0.5, 0.2287], ["C", 0.5, 0.8333, 0.2287], ["C", 0.5, 0.3333, 0.2287], ["C", 0.6667, 0.6667, 0.2287], ["C", 0.8333, 0.0, 0.2287], ["C", 0.6667, 0.1667, 0.2287], ["C", 0.8333, 0.5, 0.2287], ["C", 0.0, 0.8333, 0.2287], ["C", 0.0, 0.3333, 0.2287], ["H", 0.1667, 0.6667, 0.2516], ["H", 0.3333, 0.0, 0.2516], ["H", 0.1667, 0.1667, 0.2516], ["H", 0.3333, 0.5, 0.2516], ["H", 0.5, 0.8333, 0.2516], ["H", 0.5, 0.3333, 0.2516], ["H", 0.6667, 0.6667, 0.2516], ["H", 0.8333, 0.0, 0.2516], ["H", 0.6667, 0.1667, 0.2516], ["H", 0.8333, 0.5, 0.2516], ["H", 0.0, 0.8333, 0.2516], ["H", 0.0, 0.3333, 0.2516], ["O", 0.7175, 0.6703, 0.6772], ["Y", 0.1963, 0.7156, 0.7893], ["Y", 0.3828, 0.355, 0.9297], ["O", 0.0763, 0.5241, 0.8638], ["Nd", 0.9633, 0.8938, 0.6615], ["Nd", 0.6134, 0.3018, 0.8727], ["O", 0.8088, 0.6858, 0.9668], ["Nd", 0.454, 0.1331, 0.784], ["O", 0.3451, 0.1734, 0.9626], ["O", 0.9816, 0.7204, 0.7537], ["O", 0.6163, 0.7836, 0.8466], ["Nd", 0.2291, 0.7282, 0.6531], ["O", 0.2101, 0.1337, 0.9097], ["O", 0.8328, 0.158, 0.9616], ["O", 0.3722, 0.5663, 0.8079], ["O", 0.8402, 0.1813, 0.6215], ["O", 0.303, 0.7728, 0.8915], ["O", 0.0526, 0.7262, 0.6889], ["O", 0.3826, 0.4415, 0.6767], ["O", 0.6397, 0.3147, 0.6206], ["Nd", 0.5299, 0.4782, 0.818], ["O", 0.5038, 0.5101, 0.9655], ["O", 0.0083, 0.6954, 0.8151], ["Y", 0.118, 0.7432, 0.8595], ["O", 0.7548, 0.1821, 0.7502], ["O", 0.1738, 0.3252, 0.6224], ["O", 0.7338, 0.6711, 0.7896], ["Y", 0.1808, 0.1854, 0.8645], ["O", 0.5845, 0.377, 0.9145], ["Nd", 0.8327, 0.5714, 0.9292], ["O", 0.0265, 0.4757, 0.778], ["O", 0.1759, 0.34, 0.9618], ["Nd", 0.3061, 0.5614, 0.8612], ["O", 0.6651, 0.3544, 0.8084], ["O", 0.6851, 0.3527, 0.9656], ["O", 0.8419, 0.6781, 0.6221], ["O", 0.8906, 0.0994, 0.6776], ["O", 0.1597, 0.52, 0.6857], ["Nd", 0.0041, 0.9032, 0.7975], ["Y", 0.8452, 0.5345, 0.7842], ["Y", 0.522, 0.638, 0.651], ["O", 0.4096, 0.3595, 0.8605], ["O", 0.1181, 0.182, 0.7453], ["Y", 0.6631, 0.1913, 0.9368], ["O", 0.255, 0.7322, 0.7412], ["O", 0.5103, 0.0887, 0.8971], ["O", 0.9973, 0.9981, 0.9642], ["O", 0.8194, 0.3445, 0.904], ["O", 0.5014, 0.0002, 0.9626], ["O", 0.0782, 0.9618, 0.846], ["Nd", 0.7696, 0.4829, 0.6547], ["O", 0.1629, 0.8474, 0.6215], ["O", 0.3485, 0.6559, 0.621], ["Nd", 0.2699, 0.9594, 0.926], ["O", 0.6392, 0.816, 0.7395], ["Y", 0.6539, 0.2568, 0.7172], ["Nd", 0.8788, 0.0675, 0.7295], ["O", 0.7324, 0.1787, 0.8496], ["Nd", 0.0148, 0.5342, 0.7209], ["Nd", 0.3665, 0.2433, 0.6461], ["O", 0.6694, 0.8413, 0.6225], ["Nd", 0.5888, 0.7313, 0.942], ["Y", 0.0186, 0.3235, 0.6551], ["Nd", 0.8445, 0.8451, 0.8737], ["Nd", 0.3309, 0.2897, 0.7157], ["O", 0.3688, 0.4818, 0.7455], ["Nd", 0.1677, 0.9141, 0.7261], ["O", 0.3506, 0.6754, 0.965], ["O", 0.0799, 0.2766, 0.835], ["Nd", 0.6061, 0.8097, 0.7901], ["O", 0.8498, 0.0057, 0.7881], ["O", 0.0076, 0.762, 0.8972], ["O", 0.5506, 0.2994, 0.6799], ["O", 0.0156, 0.0169, 0.6206], ["O", 0.4853, 0.9923, 0.6211], ["O", 0.5728, 0.0034, 0.8037], ["O", 0.4753, 0.8008, 0.6741], ["Nd", 0.4024, 0.6699, 0.7175], ["O", 0.4045, 0.5715, 0.9134], ["Y", 0.0195, 0.1499, 0.9328], ["Nd", 0.7555, 0.68, 0.7274], ["O", 0.3085, 0.7804, 0.8317], ["Nd", 0.1942, 0.3576, 0.7833], ["Y", 0.9418, 0.2904, 0.8729], ["Nd", 0.5242, 0.935, 0.8576], ["O", 0.2096, 0.0816, 0.6816], ["O", 0.0004, 0.5095, 0.9631], ["O", 0.2254, 0.9369, 0.7801], ["O", 0.7508, 0.4587, 0.7386], ["O", 0.1615, 0.822, 0.9641], ["O", 0.7217, 0.7035, 0.9093], ["Nd", 0.1852, 0.5586, 0.929], ["O", 0.006, 0.499, 0.6248], ["O", 0.5037, 0.4807, 0.6197], ["O", 0.9415, 0.8985, 0.7155], ["O", 0.354, 0.2761, 0.7967], ["Nd", 0.662, 0.0211, 0.6528], ["O", 0.8998, 0.0653, 0.8915], ["Nd", 0.8118, 0.1966, 0.8013], ["O", 0.4273, 0.143, 0.7357], ["O", 0.8477, 0.3509, 0.686], ["O", 0.1412, 0.3445, 0.899]]}, "structure_after_r2scan": {"lattice_angstrom": [[9.228, 5.328, 0.0], [-9.228, 5.328, 0.0], [0.0, 0.0, 46.797]], "sites_fractional": [["Si", 0.0005, 0.4992, 0.5892], ["Si", 0.1616, 0.8336, 0.588], ["Si", 0.9995, 0.9992, 0.5873], ["Si", 0.1681, 0.3339, 0.5882], ["Si", 0.337, 0.6637, 0.5865], ["Si", 0.3321, 0.1644, 0.5762], ["Si", 0.5001, 0.4973, 0.5852], ["Si", 0.6675, 0.8334, 0.587], ["Si", 0.4982, 0.9974, 0.5867], ["Si", 0.6619, 0.3261, 0.5863], ["Si", 0.8351, 0.6684, 0.5877], ["Si", 0.8351, 0.1689, 0.5868], ["C", 0.1672, 0.667, 0.5747], ["C", 0.3311, 0.9965, 0.5725], ["C", 0.1655, 0.1668, 0.5726], ["C", 0.3333, 0.4968, 0.5724], ["C", 0.5005, 0.8325, 0.5727], ["C", 0.5, 0.3318, 0.571], ["C", 0.6673, 0.6661, 0.5732], ["C", 0.834, 0.0007, 0.5733], ["C", 0.6658, 0.1635, 0.5726], ["C", 0.8324, 0.4978, 0.5744], ["C", 0.9991, 0.8335, 0.5727], ["C", 0.0023, 0.335, 0.5738], ["Si", 0.1659, 0.6661, 0.5332], ["Si", 0.3327, 0.9982, 0.5311], ["Si", 0.1655, 0.1669, 0.5312], ["Si", 0.3329, 0.4997, 0.5322], ["Si", 0.5008, 0.8333, 0.5324], ["Si", 0.5007, 0.3339, 0.5305], ["Si", 0.6669, 0.6673, 0.5325], ["Si", 0.8329, 0.9995, 0.5327], ["Si", 0.6672, 0.1658, 0.5323], ["Si", 0.8339, 0.4995, 0.5331], ["Si", 0.9991, 0.8326, 0.5325], ["Si", 0.0007, 0.3346, 0.5329], ["C", 0.1667, 0.5, 0.5185], ["C", 0.3333, 0.8333, 0.5185], ["C", 0.1667, 1.0, 0.5185], ["C", 0.3333, 0.3333, 0.5185], ["C", 0.5, 0.6667, 0.5185], ["C", 0.5, 0.1667, 0.5185], ["C", 0.6667, 0.5, 0.5185], ["C", 0.8333, 0.8333, 0.5185], ["C", 0.6667, 1.0, 0.5185], ["C", 0.8333, 0.3333, 0.5185], ["C", 0.0, 0.6667, 0.5185], ["C", 0.0, 0.1667, 0.5185], ["Si", 0.1667, 0.5, 0.478], ["Si", 0.3333, 0.8333, 0.478], ["Si", 0.1667, 1.0, 0.478], ["Si", 0.3333, 0.3333, 0.478], ["Si", 0.5, 0.6667, 0.478], ["Si", 0.5, 0.1667, 0.478], ["Si", 0.6667, 0.5, 0.478], ["Si", 0.8333, 0.8333, 0.478], ["Si", 0.6667, 1.0, 0.478], ["Si", 0.8333, 0.3333, 0.478], ["Si", 0.0, 0.6667, 0.478], ["Si", 0.0, 0.1667, 0.478], ["C", 0.1667, 0.6667, 0.4645], ["C", 0.3333, 0.0, 0.4645], ["C", 0.1667, 0.1667, 0.4645], ["C", 0.3333, 0.5, 0.4645], ["C", 0.5, 0.8333, 0.4645], ["C", 0.5, 0.3333, 0.4645], ["C", 0.6667, 0.6667, 0.4645], ["C", 0.8333, 0.0, 0.4645], ["C", 0.6667, 0.1667, 0.4645], ["C", 0.8333, 0.5, 0.4645], ["C", 0.0, 0.8333, 0.4645], ["C", 0.0, 0.3333, 0.4645], ["Si", 0.1667, 0.6667, 0.4242], ["Si", 0.3333, 0.0, 0.4242], ["Si", 0.1667, 0.1667, 0.4242], ["Si", 0.3333, 0.5, 0.4242], ["Si", 0.5, 0.8333, 0.4242], ["Si", 0.5, 0.3333, 0.4242], ["Si", 0.6667, 0.6667, 0.4242], ["Si", 0.8333, 0.0, 0.4242], ["Si", 0.6667, 0.1667, 0.4242], ["Si", 0.8333, 0.5, 0.4242], ["Si", 0.0, 0.8333, 0.4242], ["Si", 0.0, 0.3333, 0.4242], ["C", 1.0, 0.5, 0.4109], ["C", 0.1667, 0.8333, 0.4109], ["C", 0.0, 0.0, 0.4109], ["C", 0.1667, 0.3333, 0.4109], ["C", 0.3333, 0.6667, 0.4109], ["C", 0.3333, 0.1667, 0.4109], ["C", 0.5, 0.5, 0.4109], ["C", 0.6667, 0.8333, 0.4109], ["C", 0.5, 1.0, 0.4109], ["C", 0.6667, 0.3333, 0.4109], ["C", 0.8333, 0.6667, 0.4109], ["C", 0.8333, 0.1667, 0.4109], ["Si", 1.0, 0.5, 0.3704], ["Si", 0.1667, 0.8333, 0.3704], ["Si", 0.0, 0.0, 0.3704], ["Si", 0.1667, 0.3333, 0.3704], ["Si", 0.3333, 0.6667, 0.3704], ["Si", 0.3333, 0.1667, 0.3704], ["Si", 0.5, 0.5, 0.3704], ["Si", 0.6667, 0.8333, 0.3704], ["Si", 0.5, 1.0, 0.3704], ["Si", 0.6667, 0.3333, 0.3704], ["Si", 0.8333, 0.6667, 0.3704], ["Si", 0.8333, 0.1667, 0.3704], ["C", 0.1667, 0.6667, 0.3569], ["C", 0.3333, 0.0, 0.3569], ["C", 0.1667, 0.1667, 0.3569], ["C", 0.3333, 0.5, 0.3569], ["C", 0.5, 0.8333, 0.3569], ["C", 0.5, 0.3333, 0.3569], ["C", 0.6667, 0.6667, 0.3569], ["C", 0.8333, 0.0, 0.3569], ["C", 0.6667, 0.1667, 0.3569], ["C", 0.8333, 0.5, 0.3569], ["C", 0.0, 0.8333, 0.3569], ["C", 0.0, 0.3333, 0.3569], ["H", 0.1667, 0.6667, 0.334], ["H", 0.3333, 0.0, 0.334], ["H", 0.1667, 0.1667, 0.334], ["H", 0.3333, 0.5, 0.334], ["H", 0.5, 0.8333, 0.334], ["H", 0.5, 0.3333, 0.334], ["H", 0.6667, 0.6667, 0.334], ["H", 0.8333, 0.0, 0.334], ["H", 0.6667, 0.1667, 0.334], ["H", 0.8333, 0.5, 0.334], ["H", 0.0, 0.8333, 0.334], ["H", 0.0, 0.3333, 0.334], ["Si", 0.999, 0.5034, 0.9968], ["Si", 0.1657, 0.8321, 0.9985], ["Si", 0.0052, 0.9987, 0.9991], ["Si", 0.1682, 0.3331, 0.9973], ["Si", 0.3277, 0.6636, 0.999], ["Si", 0.3373, 0.1708, 0.9979], ["Si", 0.4985, 0.5011, 0.9998], ["Si", 0.6693, 0.8357, 0.0093], ["Si", 0.5007, 0.0035, 0.9976], ["Si", 0.6708, 0.3409, 0.9993], ["Si", 0.8343, 0.673, 0.0007], ["Si", 0.8358, 0.167, 0.9976], ["C", 0.1655, 0.6663, 0.0128], ["C", 0.3349, 0.0016, 0.0119], ["C", 0.1692, 0.1686, 0.0124], ["C", 0.3317, 0.4998, 0.0127], ["C", 0.4992, 0.8347, 0.0119], ["C", 0.5022, 0.3366, 0.0128], ["C", 0.6641, 0.6664, 0.0149], ["C", 0.8374, 0.003, 0.013], ["C", 0.669, 0.1685, 0.0116], ["C", 0.8359, 0.5048, 0.013], ["C", 0.0027, 0.8349, 0.0138], ["C", 0.0007, 0.3345, 0.0109], ["Si", 0.1654, 0.6655, 0.053], ["Si", 0.3336, 0.0008, 0.0527], ["Si", 0.1678, 0.1671, 0.0528], ["Si", 0.3317, 0.4987, 0.0532], ["Si", 0.4987, 0.8333, 0.0543], ["Si", 0.4997, 0.3335, 0.0532], ["Si", 0.6659, 0.6654, 0.0551], ["Si", 0.8352, 0.0016, 0.0544], ["Si", 0.6671, 0.1676, 0.0527], ["Si", 0.8348, 0.501, 0.0532], ["Si", 0.0017, 0.8337, 0.0536], ["Si", 0.0001, 0.334, 0.0523], ["C", 0.1667, 0.5, 0.0671], ["C", 0.3333, 0.8333, 0.0671], ["C", 0.1667, 1.0, 0.0671], ["C", 0.3333, 0.3333, 0.0671], ["C", 0.5, 0.6667, 0.0671], ["C", 0.5, 0.1667, 0.0671], ["C", 0.6667, 0.5, 0.0671], ["C", 0.8333, 0.8333, 0.0671], ["C", 0.6667, 1.0, 0.0671], ["C", 0.8333, 0.3333, 0.0671], ["C", 0.0, 0.6667, 0.0671], ["C", 0.0, 0.1667, 0.0671], ["Si", 0.1667, 0.5, 0.1076], ["Si", 0.3333, 0.8333, 0.1076], ["Si", 0.1667, 1.0, 0.1076], ["Si", 0.3333, 0.3333, 0.1076], ["Si", 0.5, 0.6667, 0.1076], ["Si", 0.5, 0.1667, 0.1076], ["Si", 0.6667, 0.5, 0.1076], ["Si", 0.8333, 0.8333, 0.1076], ["Si", 0.6667, 1.0, 0.1076], ["Si", 0.8333, 0.3333, 0.1076], ["Si", 0.0, 0.6667, 0.1076], ["Si", 0.0, 0.1667, 0.1076], ["C", 0.1667, 0.6667, 0.1211], ["C", 0.3333, 0.0, 0.1211], ["C", 0.1667, 0.1667, 0.1211], ["C", 0.3333, 0.5, 0.1211], ["C", 0.5, 0.8333, 0.1211], ["C", 0.5, 0.3333, 0.1211], ["C", 0.6667, 0.6667, 0.1211], ["C", 0.8333, 0.0, 0.1211], ["C", 0.6667, 0.1667, 0.1211], ["C", 0.8333, 0.5, 0.1211], ["C", 0.0, 0.8333, 0.1211], ["C", 0.0, 0.3333, 0.1211], ["Si", 0.1667, 0.6667, 0.1614], ["Si", 0.3333, 0.0, 0.1614], ["Si", 0.1667, 0.1667, 0.1614], ["Si", 0.3333, 0.5, 0.1614], ["Si", 0.5, 0.8333, 0.1614], ["Si", 0.5, 0.3333, 0.1614], ["Si", 0.6667, 0.6667, 0.1614], ["Si", 0.8333, 0.0, 0.1614], ["Si", 0.6667, 0.1667, 0.1614], ["Si", 0.8333, 0.5, 0.1614], ["Si", 0.0, 0.8333, 0.1614], ["Si", 0.0, 0.3333, 0.1614], ["C", 1.0, 0.5, 0.1747], ["C", 0.1667, 0.8333, 0.1747], ["C", 0.0, 0.0, 0.1747], ["C", 0.1667, 0.3333, 0.1747], ["C", 0.3333, 0.6667, 0.1747], ["C", 0.3333, 0.1667, 0.1747], ["C", 0.5, 0.5, 0.1747], ["C", 0.6667, 0.8333, 0.1747], ["C", 0.5, 1.0, 0.1747], ["C", 0.6667, 0.3333, 0.1747], ["C", 0.8333, 0.6667, 0.1747], ["C", 0.8333, 0.1667, 0.1747], ["Si", 1.0, 0.5, 0.2152], ["Si", 0.1667, 0.8333, 0.2152], ["Si", 0.0, 0.0, 0.2152], ["Si", 0.1667, 0.3333, 0.2152], ["Si", 0.3333, 0.6667, 0.2152], ["Si", 0.3333, 0.1667, 0.2152], ["Si", 0.5, 0.5, 0.2152], ["Si", 0.6667, 0.8333, 0.2152], ["Si", 0.5, 1.0, 0.2152], ["Si", 0.6667, 0.3333, 0.2152], ["Si", 0.8333, 0.6667, 0.2152], ["Si", 0.8333, 0.1667, 0.2152], ["C", 0.1667, 0.6667, 0.2287], ["C", 0.3333, 0.0, 0.2287], ["C", 0.1667, 0.1667, 0.2287], ["C", 0.3333, 0.5, 0.2287], ["C", 0.5, 0.8333, 0.2287], ["C", 0.5, 0.3333, 0.2287], ["C", 0.6667, 0.6667, 0.2287], ["C", 0.8333, 0.0, 0.2287], ["C", 0.6667, 0.1667, 0.2287], ["C", 0.8333, 0.5, 0.2287], ["C", 0.0, 0.8333, 0.2287], ["C", 0.0, 0.3333, 0.2287], ["H", 0.1667, 0.6667, 0.2516], ["H", 0.3333, 0.0, 0.2516], ["H", 0.1667, 0.1667, 0.2516], ["H", 0.3333, 0.5, 0.2516], ["H", 0.5, 0.8333, 0.2516], ["H", 0.5, 0.3333, 0.2516], ["H", 0.6667, 0.6667, 0.2516], ["H", 0.8333, 0.0, 0.2516], ["H", 0.6667, 0.1667, 0.2516], ["H", 0.8333, 0.5, 0.2516], ["H", 0.0, 0.8333, 0.2516], ["H", 0.0, 0.3333, 0.2516], ["O", 0.7184, 0.6619, 0.6765], ["Y", 0.1993, 0.7102, 0.7898], ["Y", 0.3727, 0.3597, 0.9294], ["O", 0.095, 0.5272, 0.8704], ["Nd", 0.9754, 0.8762, 0.6604], ["Nd", 0.6143, 0.2958, 0.8743], ["O", 0.8121, 0.6886, 0.9676], ["Nd", 0.4506, 0.1178, 0.779], ["O", 0.3495, 0.1824, 0.9631], ["O", 0.9707, 0.7172, 0.7525], ["O", 0.6132, 0.7914, 0.8473], ["Nd", 0.2279, 0.7173, 0.6527], ["O", 0.2193, 0.1297, 0.9098], ["O", 0.8353, 0.151, 0.962], ["O", 0.385, 0.561, 0.8059], ["O", 0.8365, 0.1779, 0.6218], ["O", 0.262, 0.7924, 0.8988], ["O", 0.0651, 0.7365, 0.6876], ["O", 0.3761, 0.4316, 0.6769], ["O", 0.6312, 0.3095, 0.6203], ["Nd", 0.5161, 0.4404, 0.8137], ["O", 0.5029, 0.5166, 0.9648], ["O", 0.0101, 0.6793, 0.8139], ["Y", 0.1094, 0.7346, 0.8614], ["O", 0.7219, 0.1589, 0.7497], ["O", 0.1704, 0.3247, 0.623], ["O", 0.7325, 0.6584, 0.7937], ["Y", 0.1733, 0.1685, 0.8655], ["O", 0.5806, 0.397, 0.9123], ["Nd", 0.8088, 0.5714, 0.9289], ["O", 0.0266, 0.4683, 0.7755], ["O", 0.1746, 0.3323, 0.9619], ["Nd", 0.3078, 0.5436, 0.8573], ["O", 0.6575, 0.329, 0.8027], ["O", 0.6815, 0.3508, 0.9647], ["O", 0.8436, 0.6772, 0.6224], ["O", 0.8618, 0.1125, 0.6814], ["O", 0.161, 0.5223, 0.6857], ["Nd", 0.9974, 0.8836, 0.7981], ["Y", 0.843, 0.5244, 0.7823], ["Y", 0.5164, 0.6309, 0.6515], ["O", 0.4128, 0.3371, 0.8565], ["O", 0.0992, 0.1919, 0.7429], ["Y", 0.6828, 0.1952, 0.9374], ["O", 0.2484, 0.7315, 0.7403], ["O", 0.5274, 0.0878, 0.8981], ["O", 0.0024, 0.9992, 0.9649], ["O", 0.8216, 0.3448, 0.9036], ["O", 0.5061, 0.0015, 0.9621], ["O", 0.0674, 0.9484, 0.8454], ["Nd", 0.7595, 0.4776, 0.6534], ["O", 0.1603, 0.8446, 0.6227], ["O", 0.3489, 0.6533, 0.621], ["Nd", 0.3005, 0.9795, 0.9303], ["O", 0.6313, 0.7975, 0.7405], ["Y", 0.6514, 0.2551, 0.7147], ["Nd", 0.8622, 0.0532, 0.7295], ["O", 0.7381, 0.1773, 0.8479], ["Nd", 0.0129, 0.5402, 0.7195], ["Nd", 0.3619, 0.2478, 0.6473], ["O", 0.6654, 0.8333, 0.6224], ["Nd", 0.5611, 0.7321, 0.9425], ["Y", 0.0082, 0.3223, 0.6558], ["Nd", 0.8283, 0.8367, 0.8732], ["Nd", 0.3157, 0.2809, 0.7164], ["O", 0.3566, 0.4762, 0.7444], ["Nd", 0.1623, 0.9095, 0.7256], ["O", 0.333, 0.6686, 0.9643], ["O", 0.1161, 0.3072, 0.8366], ["Nd", 0.6089, 0.7922, 0.7918], ["O", 0.8481, 0.9962, 0.7886], ["O", 0.9341, 0.6997, 0.8884], ["O", 0.5454, 0.299, 0.6787], ["O", 0.0129, 0.0138, 0.6215], ["O", 0.4834, 0.991, 0.6212], ["O", 0.556, 0.9839, 0.8033], ["O", 0.4685, 0.7927, 0.6743], ["Nd", 0.3941, 0.6675, 0.7181], ["O", 0.4007, 0.587, 0.91], ["Y", 0.0231, 0.1428, 0.9327], ["Nd", 0.755, 0.679, 0.7255], ["O", 0.304, 0.7569, 0.8343], ["Nd", 0.192, 0.3559, 0.7815], ["Y", 0.9493, 0.2918, 0.8725], ["Nd", 0.5231, 0.9376, 0.8544], ["O", 0.2036, 0.0822, 0.6813], ["O", 0.996, 0.5081, 0.9618], ["O", 0.2191, 0.9261, 0.78], ["O", 0.7485, 0.4565, 0.737], ["O", 0.1632, 0.8273, 0.9641], ["O", 0.7318, 0.7515, 0.9143], ["Nd", 0.1729, 0.564, 0.9255], ["O", 0.0037, 0.4987, 0.6252], ["O", 0.5009, 0.4773, 0.6198], ["O", 0.9386, 0.8968, 0.7132], ["O", 0.346, 0.2585, 0.7893], ["Nd", 0.6579, 0.0046, 0.651], ["O", 0.9314, 0.0755, 0.887], ["Nd", 0.7896, 0.1764, 0.7989], ["O", 0.4144, 0.1332, 0.7321], ["O", 0.8503, 0.3739, 0.6852], ["O", 0.1478, 0.3408, 0.9014]]}, "definitions": "The barrier for holes is the channel's valence edge less the insulator's, and that for electrons is the insulator's conduction edge less the channel's. By our own rule, the glass's valence edge passes over one filled level for every 20 anions, which in oxides usually puts it 0.2 to 0.7 eV under the highest, and with nitrogen can put it further. Its conduction edge passes over up to as many empty levels that are spread over fewer than ten atoms.", "notes_on_the_results": {"caveats": ["Half or more of this design's stacks partly crystallised, so its mean barriers aren't those of a wholly amorphous insulator."]}, "run_times": ["r²SCAN and HSE06 on the channel's crystal in our DFT code (8 atoms): 8 s on 16 vCPUs (Intel Xeon).", "melt, quench and vibrations of the glass with PET-MAD, 6 runs (100 atoms): 1,674 to 1,857 s each on 4 vCPUs (AMD EPYC).", "r²SCAN relaxation of the glass in our DFT code, 6 runs (100 atoms): 216 to 1,035 s each on 16 vCPUs (Intel Xeon).", "levels of the glass in our DFT code, once with HSE06 and twice with dielectric-dependent PBE0, 6 runs (100 atoms): 353 to 1,358 s each on 16 vCPUs (Intel Xeon).", "melt and quench of the insulator on the channel with PET-MAD, 10 runs (270 atoms): 1,074 to 1,555 s each on 16 vCPUs (AMD EPYC).", "r²SCAN relaxation of the stack in our DFT code, 10 runs (366 atoms): 333 to 855 s each on 16 vCPUs (Intel Xeon)."]}